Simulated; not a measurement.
{"what": "The passage of one Sb atom through monolayer 1H-WSe₂ with two neighbouring Se vacancies in the upper face.", "series": ["Metals through monolayer 1H-WSe₂ with two neighbouring Se vacancies in the upper face (the metal changes)", "Sb through openings in monolayer 1H-WSe₂ (the opening changes)"], "method": "Plane-wave PAW DFT in our DFT code, with a smooth cutoff about 450 eV, Gaussian smearing of 0.01 eV, a dipole correction and a search for lower electronic states at each minimum and top. Structures, and every value that names no other method, are from r²SCAN+rVV10 on Γ alone, at its own lattice constant. The values of HSE06+rVV10, rev-vdW-DF2, RPBE are single points at those structures, and not their own minima or saddles. HSE06's rVV10 has our DFT code's own fitted damping. RPBE has no dispersion. Each value under energies includes the change that r²SCAN+rVV10 gave on a Γ-centred 3×3 k-mesh. The periodic cell is neutral, with one guest, and the sheet free-standing, with no substrate, metal film or field. Energies are static, with no zero-point or thermal terms, and with collinear spin and no spin–orbit coupling.", "search": "The learned potential PET-MAD-S 1.6 proposed the structures: it dropped the atom on up to ten spots of each face (or of one, where they're alike) and put it at 16 random places in the sheet, all within 2.3 Å of the defect's middle, and relaxed 14 ways through, of which 3 had their minima relaxed in DFT. The minima and tops given here were then relaxed in r²SCAN+rVV10, with every atom free and the cell fixed, the tops by a climbing elastic band. The atom was also dropped into the widest channel in r²SCAN+rVV10 itself. The path is the lowest over all those hops, which may be joined through copies by symmetry. Hops that looked far lower than the highest weren't climbed. No path was tried on which the atom stays behind in place of one of the sheet's, so a lower route may exist.", "lab_check": "The barriers are unchecked, as we found no measured one for a metal's passage through a known opening. Against related measurements, mostly on supported sheets or bulk crystals, r²SCAN+rVV10 missed two of our marks. Taking a top under the free atom's energy plus 0.3 eV as passable, it gave 4 of 5 reported outcomes (3 of them inferred with DFT's help), but not the only one that was blocked, Au at bilayer silica. For K on graphene it gave a binding 46% (0.46 eV) stronger, and a height just over 7% lower, than those on graphite, against marks of 25% and 7%. It met our marks on 6 bond lengths in graphene's holes (1.2% off on average; 4 are EXAFS fits of N-doped carbon powders) and on adatoms' sites and magnetism (5 of 6 right, but not Co's site).", "known_errors": "The search can miss a lower path or minimum. A second one, with other random starts and twice the effort, moved 5 of 58 random cases' barriers by over 0.1 eV: one down by 0.4 eV (53%), and four up by 8 to 14%. Another learned potential led DFT to a barrier over 0.1 eV lower in 2 of 27 (by 4 to 5%), and to such a deeper minimum in 1 of 28 (by 7% of its binding). Cells about twice as large moved 10 barriers by 0.05 eV on average (1.5% of their mean, but 45% of the smallest), and their binding energies by up to 7%, though the cases that depend most on the k-mesh weren't among them. In 4 cases VASP, on the same structures, differed by up to 0.02 eV in the barrier (at most 8%) and up to 0.13 eV in the binding energy (29% of that one).", "definitions": "A minimum counts if the guest has pulled none of the sheet's atoms from its place and lies within 3.1 Å of the defect's axis, or else only where no other was found. A landing is the lowest such one that an atom dropped from that side relaxed into, which can lie within the sheet, or at which the proposed paths stopped at over 2.2 Å from the middle on that side, if the way from there has the same top. A barrier is the path's top over that landing, so it leaves out the energy to get away again afterwards. The binding energy is the free atom's and the empty sheet's, less that of the deepest minimum that counts, which needn't lie on the path. A height is over the sheet's middle plane, as that lies about the atom. The solid metal is rhombohedral Sb.", "empty_sheet": {"cell": "W27Se52", "unstrained_lattice_constant_A": 3.299, "faces_are_alike": false, "widest_straight_channel_radius_to_the_nuclei_A": 1.67, "cell_moment_muB": {"r²SCAN+rVV10": 0.0, "HSE06+rVV10": 0.0, "rev-vdW-DF2": 0.0, "RPBE": 0.0}, "highest_filled_and_lowest_empty_level_from_the_upper_vacuum_eV": {"r²SCAN+rVV10": [-5.39, -4.25], "HSE06+rVV10": [-5.62, -4.1]}, "about": "This is the lowest form that was found from starts near the plain cut. One whose atoms have hopped to other sites could be lower.", "largest_move_as_the_opening_relaxed_A": 0.35}, "free_atom_moment_muB": {"r²SCAN+rVV10": 3.0, "HSE06+rVV10": 3.0, "rev-vdW-DF2": 3.0, "RPBE": 3.0}, "energies": {"barrier_from_above_eV": {"r²SCAN+rVV10": 5.63, "HSE06+rVV10": 5.74, "rev-vdW-DF2": 5.63, "RPBE": 5.58}, "barrier_from_below_eV": {"r²SCAN+rVV10": 2.48, "HSE06+rVV10": 2.17, "rev-vdW-DF2": 2.47, "RPBE": 3.08}, "binding_energy_eV": {"r²SCAN+rVV10": 3.39, "HSE06+rVV10": 3.86, "rev-vdW-DF2": 3.44, "RPBE": 2.42}, "top_over_the_free_atom_eV": {"r²SCAN+rVV10": 2.24, "HSE06+rVV10": 1.88, "rev-vdW-DF2": 2.18, "RPBE": 3.16}, "deepest_minimum_over_the_solid_metal_eV": {"r²SCAN+rVV10": -0.6}, "top_over_the_solid_metal_eV": {"r²SCAN+rVV10": 5.03}, "deepest_minimum_over_an_adatom_on_the_perfect_sheet_eV": {"r²SCAN+rVV10": -3.14, "HSE06+rVV10": -3.55, "rev-vdW-DF2": -3.15, "RPBE": -2.5}, "top_over_an_adatom_on_the_perfect_sheet_eV": {"r²SCAN+rVV10": 2.49, "HSE06+rVV10": 2.18, "rev-vdW-DF2": 2.48, "RPBE": 3.08}}, "rates": {"about": "log₁₀ of the passages a second of an atom at the upper landing, by Arrhenius's law with an assumed, and not calculated, attempt frequency of 10¹³ per second. It leaves out getting away on the far side, and the atom's leaving by easier ways.", "at_100_C": {"r²SCAN+rVV10": -63.0, "HSE06+rVV10": -64.5, "rev-vdW-DF2": -63.0, "RPBE": -62.4, "spread_in_decades": 2.2}, "at_400_C": {"r²SCAN+rVV10": -29.2, "HSE06+rVV10": -30.0, "rev-vdW-DF2": -29.2, "RPBE": -28.8, "spread_in_decades": 1.2}}, "landing_from_above": {"height_A": 2.0, "nearest_neighbours_A": {"W": [2.75, 2.77, 2.83]}, "guest_hirshfeld_moment_muB": 0.16, "guest_bader_charge_e": -0.02, "largest_move_of_a_sheet_atom_A": 0.27, "cell_moment_muB": {"r²SCAN+rVV10": 1.0, "HSE06+rVV10": 1.0, "rev-vdW-DF2": 1.0, "RPBE": 1.0}, "highest_filled_and_lowest_empty_level_from_the_upper_vacuum_eV": {"r²SCAN+rVV10": [-5.33, -5.06], "HSE06+rVV10": [-5.56, -5.01]}}, "landing_from_below": {"height_A": -4.86, "nearest_neighbours_A": {"Se": [3.69, 3.7, 3.7]}, "guest_hirshfeld_moment_muB": 2.69, "guest_bader_charge_e": 0.04, "largest_move_of_a_sheet_atom_A": 0.01, "cell_moment_muB": {"r²SCAN+rVV10": 3.0, "HSE06+rVV10": 3.0, "rev-vdW-DF2": 3.0, "RPBE": 3.0}, "highest_filled_and_lowest_empty_level_from_the_upper_vacuum_eV": {"r²SCAN+rVV10": [-5.3, -4.25], "HSE06+rVV10": [-5.54, -4.11]}}, "top_of_the_path": {"nearest_neighbours_A": {"Se": [2.45], "W": [2.55, 2.62, 2.63]}, "guest_hirshfeld_moment_muB": 0.03, "guest_bader_charge_e": 0.23, "sheet_bonds_opened": ["Se–W from 2.49 to 4.44 Å", "Se–W from 2.52 to 4.19 Å"], "largest_move_of_a_sheet_atom_A": 1.29, "cell_moment_muB": {"r²SCAN+rVV10": 1.0, "HSE06+rVV10": 1.0, "rev-vdW-DF2": 1.0, "RPBE": 1.0}, "highest_filled_and_lowest_empty_level_from_the_upper_vacuum_eV": {"r²SCAN+rVV10": [-5.0, -4.63], "HSE06+rVV10": [-5.27, -4.56]}, "energy_of_bending_the_sheet_alone_eV": 7.66}, "path": {"about": "From above to below, in r²SCAN+rVV10, without the finer mesh. Energies count from the landing from above, and the images' include the smearing's entropy.", "steps": [{"minimum_eV": 0.0, "height_A": 2.0, "nearest_neighbours_A": {"W": [2.75, 2.77, 2.83]}}, {"hop": "climbed", "top_eV": 5.63, "images_height_A": [2.0, 0.81, -0.46, -1.81, -2.23, -2.99, -4.1, -3.07, -2.83], "images_eV": [0.0, 3.05, 5.63, 3.68, 4.15, 5.35, 3.59, 5.06, 5.08], "images_cell_moment_muB": [1.0, 1.0, 1.0, 1.0, 1.0, 1.0, 1.0, 1.0, 1.0], "its_dips_relaxed": [{"minimum_eV": 3.36, "height_A": -2.04, "nearest_neighbours_A": {"Se": [2.37], "W": [2.66, 2.69, 2.72]}}, {"minimum_eV": 3.26, "height_A": -4.23, "nearest_neighbours_A": {"Se": [2.55]}}]}, {"minimum_eV": 5.08, "height_A": -2.83, "nearest_neighbours_A": {"Se": [2.46, 2.69, 2.71], "W": [2.9]}}, {"hop": "climbed", "top_eV": 5.27, "images_height_A": [-2.83, -2.8, -2.81, -2.98, -3.48, -4.42, -4.91, -4.96, -4.86], "images_eV": [5.08, 5.18, 5.16, 5.27, 4.49, 3.28, 3.18, 3.18, 3.17], "images_cell_moment_muB": [1.0, 1.0, 1.0, 1.0, 3.0, 3.0, 3.0, 3.0, 3.0]}, {"minimum_eV": 3.17, "height_A": -4.86, "nearest_neighbours_A": {"Se": [3.69, 3.7, 3.7]}}], "crosses_this_far_from_the_axis_A": 1.5, "higher_paths_tops_eV": [6.21, 7.11]}, "structures": {"about": "Cartesian positions in Å, from r²SCAN+rVV10, of the guest and of 24 of the sheet's atoms about its way.", "cell": [[14.846, 8.572, 0.0], [-14.846, 8.572, 0.0], [0.0, 0.0, 17.0]], "empty": ["W 2.30 -0.55 -0.15", "Se 3.95 -1.41 1.60", "Se -3.97 1.44 1.63", "Se -4.11 1.45 -1.69", "W -0.72 -0.41 -0.25", "Se 0.80 -1.45 -1.93", "W -2.35 2.32 -0.11", "Se -0.86 1.42 -1.93", "Se -2.41 4.18 1.62", "Se -2.49 4.28 -1.70", "W 0.68 2.27 -0.15", "Se 2.18 1.26 1.59", "Se 2.45 1.41 -1.73", "W -0.82 5.20 -0.03", "Se 0.75 4.13 1.60", "Se 0.83 4.26 -1.70", "W 4.04 2.34 0.04", "W -2.40 -3.26 -0.02", "Se -0.74 -4.16 1.63", "Se -0.80 -4.28 -1.69", "W 0.84 -3.19 -0.11", "W -4.03 -0.44 -0.02", "Se -2.20 -1.27 1.57", "Se -2.45 -1.41 -1.76"], "landing_from_above": ["Sb -0.74 1.25 1.97", "W 2.34 -0.55 -0.12", "Se 3.99 -1.43 1.61", "Se -4.09 1.43 1.68", "Se -4.10 1.44 -1.63", "W -0.66 -0.58 -0.08", "Se 0.84 -1.44 -1.90", "W -2.43 2.40 0.03", "Se -0.84 1.38 -1.67", "Se -2.46 4.28 1.70", "Se -2.48 4.28 -1.66", "W 0.80 2.34 -0.06", "Se 2.40 1.31 1.61", "Se 2.48 1.41 -1.70", "W -0.83 5.21 0.02", "Se 0.81 4.23 1.65", "Se 0.82 4.29 -1.67", "W 4.11 2.36 0.00", "W -2.44 -3.33 -0.04", "Se -0.75 -4.19 1.61", "Se -0.80 -4.29 -1.71", "W 0.83 -3.21 -0.12", "W -4.10 -0.48 0.02", "Se -2.35 -1.45 1.63", "Se -2.46 -1.41 -1.68"], "landing_from_below": ["Sb 1.01 0.59 -5.02", "W 2.30 -0.54 -0.15", "Se 3.95 -1.41 1.60", "Se -3.97 1.44 1.63", "Se -4.11 1.45 -1.69", "W -0.72 -0.41 -0.26", "Se 0.80 -1.45 -1.93", "W -2.35 2.32 -0.11", "Se -0.86 1.42 -1.93", "Se -2.41 4.18 1.62", "Se -2.49 4.28 -1.70", "W 0.68 2.27 -0.15", "Se 2.18 1.26 1.59", "Se 2.46 1.42 -1.73", "W -0.83 5.20 -0.03", "Se 0.75 4.12 1.60", "Se 0.83 4.26 -1.71", "W 4.05 2.34 0.04", "W -2.40 -3.26 -0.02", "Se -0.74 -4.16 1.63", "Se -0.80 -4.29 -1.69", "W 0.84 -3.20 -0.11", "W -4.03 -0.44 -0.02", "Se -2.20 -1.27 1.57", "Se -2.45 -1.41 -1.77"], "top_of_the_path": ["Sb -1.01 1.09 -0.77", "W 2.41 -0.56 -0.29", "Se 3.94 -1.42 1.53", "Se -4.23 1.43 1.89", "Se -4.25 1.42 -1.59", "W -0.49 -1.28 0.23", "Se 0.86 -1.55 -1.94", "W -2.87 2.57 0.16", "Se -0.15 1.81 -2.94", "Se -2.44 4.37 1.78", "Se -2.56 4.29 -1.66", "W 1.16 2.59 -0.59", "Se 2.23 1.32 1.36", "Se 2.77 1.34 -1.95", "W -0.87 5.23 -0.07", "Se 0.80 4.13 1.43", "Se 0.86 4.62 -1.90", "W 4.15 2.32 -0.07", "W -2.53 -3.38 0.09", "Se -0.72 -4.19 1.63", "Se -0.91 -4.35 -1.70", "W 0.89 -3.39 -0.22", "W -4.13 -0.40 0.16", "Se -2.39 -1.42 1.85", "Se -2.43 -1.45 -1.48"]}, "run_times": ["relaxation with r²SCAN+rVV10 in our DFT code (3 atoms): 8 s on 8 vCPUs (AMD EPYC).", "starting structures, relaxed by the learned potential PET-MAD-S 1.6 (79 atoms): 58 s on 4 vCPUs (AMD EPYC).", "r²SCAN+rVV10 relaxations in our DFT code, with searches for lower electronic states, 29 runs (79 to 80 atoms): 139 to 1,433 s each on 16 vCPUs (AMD EPYC, Intel Xeon).", "a search for resting places and paths, by the learned potential PET-MAD-S 1.6 (80 atoms): 1,075 s on 8 vCPUs (Intel Xeon).", "r²SCAN+rVV10 climbing elastic band in our DFT code, with a search for lower electronic states at its top, 4 runs (80 atoms): 3,325 to 5,234 s each on 16 vCPUs (Intel Xeon).", "single points in our DFT code, with searches for lower electronic states, by r²SCAN+rVV10, rev-vdW-DF2, RPBE, 5 runs (1 to 80 atoms): 48 to 1,560 s each on 16 vCPUs (AMD EPYC, Intel Xeon).", "HSE06+rVV10 single point in our DFT code, started from r²SCAN+rVV10's, with searches for lower electronic states, 3 runs (80 atoms): 43 to 56 s each on one H100.", "single points in our DFT code, with searches for lower electronic states, by r²SCAN+rVV10 (79 atoms): 527 s on 16 vCPUs (AMD EPYC).", "HSE06+rVV10 single point in our DFT code, started from r²SCAN+rVV10's, with searches for lower electronic states, 2 runs (1 to 79 atoms): 15 to 45 s each on one H200.", "r²SCAN+rVV10 relaxation of the solid metal in our DFT code (2 atoms): 16 s on 8 vCPUs (AMD EPYC)."]}